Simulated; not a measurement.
{"formula": "Bi3SbS6", "space_group": "P2_1/m", "property": "spin–orbit splittings at the band edges", "method": {"name": "r²SCAN with spin–orbit coupling", "program": "dft", "known_error": "In our tests on 11 semiconductors with no atom heavier than tellurium, r²SCAN's split-off energies were typically 5% under the measured ones (in Carrier and Wei, arXiv:cond-mat/0403409), while its gaps are usually too narrow, and its spin splittings have had only one test against measurement (Sakano et al., arXiv:1205.3005)."}, "notes": ["The bands, and so the gap, were made self-consistent with spin–orbit coupling, with no atom moved.", "The crystal has an inversion, which with time reversal keeps every level twofold, so no band's spins are split.", "Coordinates of k are in the reciprocal axes of the conventional cell.", "The remaining notes are on the crystal's structure and ground state.", "Without spin–orbit coupling, the gap in r²SCAN+rVV10 of a compound of Pb, Bi or Po can be far wider than the real one, as it is in PbTe and Bi₂Te₃.", "With spin–orbit coupling a gap in r²SCAN+rVV10 is usually too narrow, so it needn't be nearer the real one than the gap without."], "values": {"r²SCAN_gap_without_the_coupling_eV": 1.22, "r²SCAN_gap_with_the_coupling_eV": 0.91, "valence_top_at": "near k = (0.49, 0.17, −0.38)", "conduction_bottom_at": "near k = (0.27, 0, −0.1)", "valence_spin_splitting_meV": 0, "valence_spin_splitting_coefficient_α_eV_Å": 0, "conduction_spin_splitting_meV": 0, "conduction_spin_splitting_coefficient_α_eV_Å": 0}, "structure": {"cell": {"a": 11.704, "b": 3.963, "c": 11.736, "beta": 107.53}, "sites": [["Bi", "2e", 0.0379, 0.25, 0.335], ["Bi", "2e", 0.4245, 0.25, 0.8485], ["Bi", "2e", 0.6555, 0.25, 0.571], ["Sb", "2e", 0.8138, 0.25, 0.0152], ["S", "2e", 0.0436, 0.25, 0.8898], ["S", "2e", 0.2293, 0.25, 0.2636], ["S", "2e", 0.3933, 0.25, 0.0678], ["S", "2e", 0.4298, 0.25, 0.6042], ["S", "2e", 0.7494, 0.25, 0.2005], ["S", "2e", 0.8746, 0.25, 0.5114]], "relaxed_in": "r²SCAN+rVV10", "starting_structure": "a calculated one from the Alexandria database"}, "ground_state": {"method": "r²SCAN+rVV10", "program": "dft", "energy_above_hull_meV_per_atom": 32, "magnetic_order": "none"}, "notes_on_the_results": {"notes": ["Without the coupling, neither edge is a threefold level that lies clear of the other bands, so no split-off energy is given."]}, "run_times": {"this_property": ["r²SCAN single point (20 atoms, 18 k-points): 9 s on 4 vCPUs (AMD EPYC).", "r²SCAN single point (20 atoms, 84 k-points): 10 s on 16 vCPUs (AMD EPYC).", "r²SCAN single point with band energies, 3 runs (20 atoms, 18 k-points): from 8 s (bands at 26 k-points) to 19 s (bands at 72 k-points) on 16 vCPUs (AMD EPYC), summing to 37 s.", "r²SCAN+SOC single point with band energies (20 atoms, 18 k-points, with a search for the band edges over many further k-points): 28 s on 16 vCPUs (AMD EPYC).", "Together these used 21 vCPU-minutes."]}}